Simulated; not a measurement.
{"formula": "Rb", "space_group": "Im-3m", "property": "orbital make-up of the electronic states", "method": {"name": "r²SCAN, with Löwdin's projections of the states", "program": "our DFT code", "known_error": "In our tests on 61 crystals, our DFT code and VASP agreed within 0.05 eV on a centre and 1 point on a share nine times in ten, but another choice of orbitals often changes a share by 10 to 60% of itself, and typically moves a centre by 0.1 eV, or by 0.3 for an early metal's d and 0.7 for a metal's p."}, "notes": ["Our DFT code projects the states on free atoms' orbitals, made orthogonal by Löwdin's method, and our own script averages over energy, so counts and shares are approximate.", "A shell's centre is the mean energy of the middle 80% of its filled states, over all its element's atoms, and its marks are the means around their 10% and 90% points. Its count includes its share of the bonds, so a formally empty shell has one too.", "Energies are from the Fermi level, and states are counted down to −17 eV. A shell may have gaps between its marks, so its centre is a mean and needn't be a level. Weight in a distant band can pull a mark far out, and the centre too.", "Densities of states are of both spins, and are converged to about 5%, except beside narrow peaks and in dips. Those at the Fermi level are averaged over about 0.1 eV, so beside a steep edge they take in its tail.", "These states are calculated without spin–orbit coupling, which would split Rb 4p."], "caution": "The crystal's structure or ground state is in some doubt; see the notes after the results.", "structure": {"cell": {"a": 5.744}, "sites": [["Rb", "2a", 0, 0, 0]], "relaxed_in": "r²SCAN", "starting_structure": "a measured one from the Crystallography Open Database"}, "values": {"filled_shells": {"Rb 4p": {"electrons_per_atom": 6.0, "centre_eV": -13.67, "lower_mark_eV": -13.7, "upper_mark_eV": -13.6}}, "states_at_the_fermi_level_per_eV_per_atom": 0.84, "mean_states_per_eV_per_atom_in_ranges_from_the_fermi_level": {"−1.5 to 0 eV": 0.59, "−0.3 to 0 eV": 0.8, "0 to 0.3 eV": 0.96, "0 to 1.5 eV": 1.3}}, "ground_state": {"method": "r²SCAN", "program": "our DFT code", "energy_above_hull_meV_per_atom": 0, "magnetic_order": "none"}, "notes_on_the_results": {"notes": ["Within 1.5 eV of the Fermi level the density of states, per eV and atom and averaged over about 0.1 eV, is highest (1.83) at +1.25 eV. Within 1.5 eV of the Fermi level it is lowest (0.34) at the lower end of that range.", "The remaining notes are on the crystal's structure and ground state.", "Its volume ends 7% larger than in the measured structure from which it began, which is beyond the usual error."]}, "run_times": {"this_property": ["Our DFT code, r²SCAN single point with density of states (1 atom, 9×9×9 k-mesh, 16×16×16 k-mesh for the density of states): 4 s on 4 vCPUs (AMD EPYC)."]}}